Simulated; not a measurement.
{"formula": "CsAu", "space_group": "Pm-3m", "property": "the gap and the moments in a hybrid functional", "method": {"name": "a hybrid functional, starting from the crystal as relaxed in r²SCAN", "program": "dft", "settings": {"hybrid": "r2SCANh"}, "run_in": "r²SCANh", "as_run": ["The DFT code calculated the crystal as relaxed in r²SCAN, with no atom moved, in r²SCANh, which has 10% exact exchange at every range, with the rest of exchange and correlation from r²SCAN."], "in_general": "Bands and any moments are made self-consistent in the hybrid from the ground state's magnetic order, with atoms held and without spin–orbit coupling. The less a crystal screens, the more exact exchange it needs. In our tests against 125 nonmagnetic solids' measured gaps, HSE06 was mostly nearer where PBE0 gave under 5 eV, which averaged 0.5 too wide. PBE0 was nearer above. Beyond 6.5 eV both fell short. The DFT code gives the levels and the moments, and our own scripts find the band edges among them."}, "notes": ["The DFT code calculated the crystal as relaxed in r²SCAN, with no atom moved, in r²SCANh, which has 10% exact exchange at every range, with the rest of exchange and correlation from r²SCAN."], "structure": {"cell": {"a": 4.274}, "sites": [["Cs", "1a", 0, 0, 0], ["Au", "1b", 0.5, 0.5, 0.5]], "relaxed_in": "r²SCAN", "starting_structure": "a measured one from the Crystallography Open Database"}, "values": {"band_gap_by_r²SCANh_in_eV": 1.6}, "notes_on_the_results": {"notes": ["Band gap (r²SCANh): 1.60 eV, indirect, from R to X. The least direct gap is 2.19 eV, at R. r²SCAN's own gap is 1.32 eV, and its least direct gap is 1.88 eV."]}, "run_times": {"this_calculation": ["r²SCANh single point (2 atoms, 256 k-points): 5 s on 16 vCPUs (AMD EPYC)."]}}